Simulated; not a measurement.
{"what": "the F 1s, Si 2p and O 1s XPS lines at a defect", "defect": "one of the stack's own Si–Si bonds", "passivant": "2 F", "place": "0.2 Å into the amorphous SiO₂ from interface 2, Si(001) under SiO₂", "stack": "SiO₂ on Si(001)", "series": ["XPS lines: the passivants of one bond (at Si6–Si144, one of the stack's own Si–Si bonds) in a stack of SiO₂ on Si(001), by the passivant"], "model": "The clean cell has 258 atoms and is 12.2 × 12.2 Å in the plane. It repeats 18 Å of Si and 12 Å of amorphous SiO₂, with no vacuum. In the plane the Si has r²SCAN's lattice constant (a = 5.444 Å). The film is one small, fully bonded network of about 2.3 g/cm³, which stands in for the glass. The channel's atoms with one, two and three bonds to O number 2, 6 and 2 at interface 1, and 4, 5 and 2 at interface 2. The cell is one of 48 networks that were annealed by switching bonds under a model of springs, with six H atoms on chosen sorts of site. The learned potential PET-MAD relaxed the lowest, and r²SCAN chose among eight for a low energy, a clean gap, a small field in the channel and a usual density. The cell was aged until 47 anneals and pushes with PET-MAD proposed nothing that r²SCAN put 0.01 eV lower. r²SCAN then relaxed its atoms and its period. A real interface has many local structures, and this is only one.", "method": "XPS binding energies by ΔSCF in VASP 6.6.1, with plane waves to 420 eV and PAW potentials, in the screened hybrid HSE06, the meta-GGA r²SCAN and the GGA PBEsol, each self-consistent. A binding energy is the total energy with one core electron taken from one atom, less the ground state's, with the atoms held. The valence electrons relax about the hole. The hole is spherical and has no spin, and the other core electrons are frozen, so there are no multiplets, spin–orbit splittings, satellites or widths. The structures were relaxed beforehand in our DFT code's HSE06. The runs have the one k-point (¼, ¼, ¼). The electron leaves the cell, and the hole's periodic images are removed by this study's own solution of Komsa and Pasquarello's model, with the layers' calculated optical permittivities. That leaves a lone hole at its nearest interface, with the thick layer on each side going on for ever, and with any layer of under 8.5 Å between them as it is. No layer has free carriers. The defect has the lowest form that a search found near its site, from starts that were built by rule or proposed by learned potentials. It's named as it was built, and its bonds show what it became. Only a few of the added and near atoms have a hole. Most near ones were picked for a bond to an added atom or for the largest change of their potential in our DFT code, so they aren't typical. Each charge has the spin that a search for lower electronic states found in our DFT code, and keeps it with the hole. Of the charges that stayed at the defect, those given are up to three that HSE06 has lowest as the Fermi level crosses the gap of Si, with the one at its top, and the neutral one of a bare O vacancy. None under −4 was tried, and those over +4 only for some impurities and added protons. The defect's own images are removed by that model too, with static permittivities, and its cell is lined up with the clean stack at the far atoms. The PAW files are F, H, O and Si_GW. VASP's warning from BRMIX comes once, as a charged cell's run starts from neutral atoms' densities, and is harmless there. Where mixing didn't settle, a run went on by direct minimisation, and any error from FEXCP is that first try's.", "known_errors": "Against measurements, this study's HSE06 values (r²SCAN's at metals) were off on average by 0.32 eV (28.4%) in 55 shifts of atoms at interfaces or defects (with the right sign in 50 of the 51 of 0.3 eV or more), 0.33 eV (12.1%) in 16 shifts between layers (with the right sign in 16 of the 16 of 0.3 eV or more) and 0.42 eV (42% of a typical shift of 1 eV) in 38 lines counted from another element's or from a metal's Fermi level. Our marks are 25% with nine right signs in ten for each of the first two groups, and 0.5 eV for the third. By those, the first misses. Without GeO₂'s values, whose miss led us to change Ge's PAW file, the first group was 0.29 eV (26.6%) off, and the first misses. 49 more measured values have no calculated one. A measured peak's assignment to a bonding is itself often inferred, and some were measured on another shell, as Ga's and Ge's 3d. Of the shifts in the first two groups, Si's 36 were 0.20 eV (10.8%) off; O's 12 were 0.50 eV (32.1%) off. As a test of the frozen core, HSE06's shifts between gas molecules were set against all-electron ΔSCF in PySCF: F 1s was, on average over 9 shifts, 0.05 eV (3%) off, mostly too large; Si 2p was, on average over 5 shifts, 0.26 eV (12%) too large; O 1s was, on average over 15 shifts, 0.02 eV (1%) off. In r²SCAN, a cell of twice the area moved six shifts in three clean stacks by up to 0.04 eV (4% of a shift of 1 eV), and a 4 × 4 mesh of k-points by up to 0.01. A shift between two layers includes this model's interface dipole. Its error can only be judged from the band offsets, which have the functional's own error too. In our DFT code's HSE06 its barrier for holes from Si into amorphous SiO₂, as a mean over its interfaces, is 0.74 eV (17%) under the median of 4 laboratories' measurements. Over this study's defects the size checks average 0.02, 0.03 and 0.07 eV at charges 0, ±1 and ±2 (about 9, 3 and 6% of the initial-state changes), though far-reaching forms have none. At ±3 and ±4, where few have one, the correction for the defect's images averages 0.4 eV (25%). No higher charge has one, so those are the least sure. ", "notes": ["With the defect in charge 0, Si144 lies 1.4 Å from its own site in the clean stack."], "conventions": "A shift is positive where the binding energy is higher, and counts from a layer's mean line in the clean stack: Si 2p from that of the Si and O 1s from that of the amorphous SiO₂. A mean line is that of the layer's regular inner atoms, with their mean initial state and the mean screening of up to three of them. A shift's initial-state part is that of the core's Kohn–Sham level in the ground state, and its final-state part is the rest, which comes from how the hole is screened. Each binding energy is calculated as a difference from the same line in a gas, and put on an absolute scale by the measured F 1s at 694.23 eV in HF (as given in Huang, J. Chem. Theory Comput., 20, 7990, 2024), Si 2p at 107.3 eV in SiH₄ (as given in Ozaki, arXiv:1607.05544, 2016) and O 1s at 539.9 eV in H₂O (as given in Huang, J. Chem. Theory Comput., 20, 7990, 2024). A shift uses no measured value. The valence edge of Si is its bulk's, at the layer's middle in the clean stack, in each functional's own bands, and a crystal's includes spin–orbit coupling. Its distance from this cell's last filled level is our DFT code's, with r²SCAN's for PBEsol. A measurement from the Fermi level is higher by that level's height over the edge. An IAO charge is an atom's charge in our DFT code's intrinsic atomic orbitals, in HSE06, without the hole. Atoms keep their numbers in the clean stack. A depth counts from the plane that divides two layers, which an interface's own atoms can lie on either side of. Both interfaces are Si(001) under SiO₂. Added atoms follow the last. A change is an atom's binding energy with the defect, less its own in the clean stack. Places in Å count from the defect's centre, with z across the layers.", "mean_lines_of_the_clean_stack": [{"line": "Si 2p", "layer": "Si", "inner_atoms": 90, "of_which_a_hole_counts_in_the_mean": 1, "shift_eV": "the zero", "Si 2p binding energy from the valence edge of Si, eV": {"HSE06": 99.15, "r²SCAN": 99.29, "PBEsol": 99.62}, "standard_deviation_of_their_initial_state_shifts_in_PBEsol_eV": 0.07, "slope_of_the_layer's_initial_state_shifts_along_z_in_PBEsol_eV_per_nm": 0.03, "part of the line that is screening by the other layers, in the continuum model, eV": 0.02}, {"line": "Si 2p", "layer": "amorphous SiO₂", "inner_atoms": 23, "of_which_a_hole_counts_in_the_mean": 3, "shift_eV": {"HSE06": 4.09, "r²SCAN": 4.21, "PBEsol": 3.82}, "Si 2p binding energy from the valence edge of Si, eV": {"HSE06": 103.24, "r²SCAN": 103.5, "PBEsol": 103.43}, "standard_deviation_of_their_initial_state_shifts_in_PBEsol_eV": 0.13, "slope_of_the_layer's_initial_state_shifts_along_z_in_PBEsol_eV_per_nm": 0.11, "part of the line that is screening by the other layers, in the continuum model, eV": -0.22}, {"line": "O 1s", "layer": "amorphous SiO₂", "inner_atoms": 42, "of_which_a_hole_counts_in_the_mean": 3, "shift_eV": "the zero", "O 1s binding energy from the valence edge of Si, eV": {"HSE06": 532.3, "r²SCAN": 532.63, "PBEsol": 532.79}, "standard_deviation_of_their_initial_state_shifts_in_PBEsol_eV": 0.1, "slope_of_the_layer's_initial_state_shifts_along_z_in_PBEsol_eV_per_nm": 0.11, "part of the line that is screening by the other layers, in the continuum model, eV": -0.22}], "the_same_atoms_in_the_clean_stack": [{"atom": "Si6", "place": "0.7 Å into the Si from interface 2", "bonds_angstrom": {"O185": 1.68, "Si18": 2.343, "Si144": 2.349, "Si16": 2.352}, "iao_charge": 0.47, "Si 2p shift, eV": {"HSE06": 1.01, "r²SCAN": 1.02, "PBEsol": 0.9}, "parts_of_PBEsol's_shift_eV": {"initial_state": 0.49, "final_state": 0.41}}, {"atom": "Si144", "place": "1.0 Å into the amorphous SiO₂ from interface 2", "bonds_angstrom": {"O209": 1.627, "O206": 1.64, "O184": 1.64, "Si6": 2.349}, "iao_charge": 1.45, "Si 2p shift, eV": {"HSE06": 2.83, "r²SCAN": 2.9, "PBEsol": 2.6}, "parts_of_PBEsol's_shift_eV": {"initial_state": 1.31, "final_state": 1.29}}, {"atom": "O206", "place": "2.0 Å into the amorphous SiO₂ from interface 2", "bonds_angstrom": {"Si161": 1.623, "Si144": 1.64}, "bond_angles_degrees": [142], "iao_charge": -0.92, "O 1s shift, eV": {"HSE06": -0.45, "r²SCAN": -0.45, "PBEsol": -0.46}, "parts_of_PBEsol's_shift_eV": {"initial_state": 0.18, "final_state": -0.64}}], "with_the_defect": [{"charge": "0", "net_spin_moment_mu_B": 0, "Fermi levels at which our DFT code's HSE06 has it lowest of the charges that stayed at the defect, in eV over the valence edge of Si where that layer comes nearest, in a gap of 1.13 eV": [0.0, 1.13], "place": "1.1 Å into the amorphous SiO₂ from interface 2", "new_bonds_angstrom": {"Si6–F259": 1.59, "Si144–F260": 1.58}, "broken_bonds_angstrom": {"Si6–Si144": 3.91}, "atoms_with_a_hole": [{"atom": "F260", "which": "added", "place": "3.0 Å into the amorphous SiO₂ from interface 2", "bonds_angstrom": {"Si144": 1.582}, "iao_charge": -0.54, "F 1s binding energy from the valence edge of Si, eV": {"HSE06": 685.87, "r²SCAN": 686.23, "PBEsol": 686.31}}, {"atom": "Si6", "which": "bonded to the added F", "place": "0.8 Å into the Si from interface 2", "bonds_angstrom": {"F259": 1.591, "O185": 1.641, "Si16": 2.33, "Si18": 2.369}, "iao_charge": 1.12, "Si 2p shift, eV": {"HSE06": 2.0, "r²SCAN": 2.02, "PBEsol": 1.79}, "parts_of_PBEsol's_shift_eV": {"initial_state": 1.1, "final_state": 0.69}, "change_eV": {"HSE06": 0.99, "r²SCAN": 1.01, "PBEsol": 0.89}, "parts_of_PBEsol's_change_eV": {"initial_state": 0.61, "final_state": 0.28}}, {"atom": "Si144", "which": "bonded to the added F", "place": "1.9 Å into the amorphous SiO₂ from interface 2", "bonds_angstrom": {"F260": 1.582, "O209": 1.6, "O184": 1.609, "O206": 1.633}, "iao_charge": 1.88, "Si 2p shift, eV": {"HSE06": 4.19, "r²SCAN": 4.28, "PBEsol": 3.85}, "parts_of_PBEsol's_shift_eV": {"initial_state": 1.74, "final_state": 2.11}, "change_eV": {"HSE06": 1.36, "r²SCAN": 1.38, "PBEsol": 1.25}, "parts_of_PBEsol's_change_eV": {"initial_state": 0.42, "final_state": 0.83}}, {"atom": "O206", "which": "1.5 Å from the defect's centre", "place": "1.8 Å into the amorphous SiO₂ from interface 2", "bonds_angstrom": {"Si161": 1.626, "Si144": 1.633}, "bond_angles_degrees": [128], "iao_charge": -0.92, "O 1s shift, eV": {"HSE06": -0.28, "r²SCAN": -0.3, "PBEsol": -0.3}, "parts_of_PBEsol's_shift_eV": {"initial_state": 0.03, "final_state": -0.33}, "change_eV": {"HSE06": 0.17, "r²SCAN": 0.15, "PBEsol": 0.16}, "parts_of_PBEsol's_change_eV": {"initial_state": -0.15, "final_state": 0.31}}], "near_atoms_angstrom": {"Si144": [0.96, -0.02, -0.78], "F259": [-1.12, 0.61, 0.65], "O206": [-0.07, -1.29, -0.7], "O209": [0.17, 1.25, -1.36], "O184": [1.77, 0.4, 0.54], "Si6": [-1.84, 0.03, 1.94], "F260": [2.01, -0.62, -1.81], "Si161": [-1.04, -1.87, -1.87], "O250": [-2.47, -1.14, -1.82], "Si170": [-0.4, 2.41, -2.3], "Si10": [2.75, 0.94, 1.75], "O185": [-3.26, -0.57, 1.37], "Si18": [-0.7, -1.69, 3.09], "O248": [-0.38, -1.62, -3.32], "H137": [3.22, -2.51, 0.5], "O218": [3.21, 1.55, -2.16], "Si16": [-1.97, 2.0, 3.19], "O226": [0.94, 0.32, -4.57], "O190": [4.79, -0.5, -1.13], "Si150": [4.57, 0.65, -2.26], "Si5": [-4.74, -1.11, 1.86], "O214": [3.33, -2.46, -3.95], "O212": [4.56, -0.09, -3.69]}, "PBEsol's initial-state changes of the near atoms' lines, with no hole, eV": {"Si144 2p": 0.42, "O206 1s": -0.15, "O209 1s": -0.11, "O184 1s": -0.01, "Si6 2p": 0.61, "Si161 2p": -0.02, "O250 1s": -0.06, "Si170 2p": 0.08, "Si10 2p": 0.01, "O185 1s": 0.01, "Si18 2p": 0.16, "O248 1s": 0.06, "O218 1s": -0.08, "Si16 2p": -0.11, "O226 1s": 0.04, "O190 1s": -0.09, "Si150 2p": 0.01, "Si5 2p": -0.09, "O214 1s": -0.08, "O212 1s": -0.04}}], "agreement_of_the_functionals_on_the_changes": {"margin": 0.1, "all methods": {"on_each_atom's_sign": {"agree": 3, "disagree": 0}, "on_each_pair's_order": {"agree": 3, "disagree": 0}}, "r²SCAN against HSE06": {"on_each_atom's_sign": {"agree": 3, "disagree": 0}, "on_each_pair's_order": {"agree": 3, "disagree": 0}, "mean_difference": 0.00667, "mean_absolute_difference_as_percent_of_the_mean_size": 2.4, "mean_absolute_difference_in_changes_between_atoms_as_percent_of_their_mean_size": 3.4}, "PBEsol against HSE06": {"on_each_atom's_sign": {"agree": 3, "disagree": 0}, "on_each_pair's_order": {"agree": 3, "disagree": 0}, "mean_difference": -0.0733, "mean_absolute_difference_as_percent_of_the_mean_size": 8.7, "mean_absolute_difference_in_changes_between_atoms_as_percent_of_their_mean_size": 8.4}}, "median minutes for one hole on 32 CPUs, with each functional starting from the last one's orbitals": {"PBEsol": 4.4, "r²SCAN": 5.3, "HSE06": 21.0}, "run_times": ["single points of the ground state in VASP, in PBEsol, then r²SCAN, then HSE06, 2 runs (258 to 260 atoms): 2,091 to 2,171 s each on 32 vCPUs (AMD EPYC, Intel Xeon).", "single points with a core hole in VASP, in PBEsol, then r²SCAN, then HSE06, 14 runs (258 to 260 atoms): 1,310 to 2,900 s each on 32 vCPUs (AMD EPYC, Intel Xeon)."]}